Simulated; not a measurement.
{"formula": "ScCrO4", "space_group": "Fddd", "property": "band gap", "method": {"name": "HSE06, without phonons or spin–orbit coupling", "program": "dft", "known_error": "In our tests on 44 magnetic insulators of 3d metals, HSE06 missed the measured gap, mostly an edge of absorption, by 0.7 eV on average, and was usually too wide."}, "notes": ["HSE06 can hold up moments and open a false gap in a compound that is really a metal, as many with one d electron or a mixed valence are.", "Coordinates of k are in the reciprocal axes of the conventional cell.", "The remaining notes are on the crystal's structure and ground state.", "r²SCAN+U can choose the wrong magnetic order, or give one to a crystal that really has none."], "caution": "The crystal's structure or ground state is in some doubt; see the notes after the results.", "values": {"band_gap_eV": 1.54, "gap_type": "direct", "valence_top_at": "Γ", "conduction_bottom_at": "Γ", "least_direct_gap_eV": 1.54, "sizes_of_the_largest_moments_within_atomic_spheres_μB": {"Cr": 0.79}}, "structure": {"origin_choice": 2, "cell": {"a": 6.06, "b": 9.545, "c": 9.612}, "sites": [["Sc", "8a", 0.125, 0.125, 0.125], ["Cr", "8b", 0.125, 0.125, 0.625], ["O", "32h", 0.0556, 0.2753, 0.9652]], "relaxed_in": "r²SCAN+U (U = 1 eV on Cr)", "starting_structure": "a calculated one from the Alexandria database"}, "ground_state": {"method": "r²SCAN+U", "program": "dft", "energy_above_hull_meV_per_atom": 60, "band_gap_eV": 0.0, "magnetic_order": "ferromagnetic", "kind_of_order_is_decided_in_this_method": false}, "notes_on_the_results": {"notes": ["Both edges belong to the majority spin.", "The valence bands are as high at a point near k = (0.17, 0, 0), to within 0.01 eV.", "The structure was relaxed as a metal's, since r²SCAN+U leaves it no gap.", "The remaining notes are on the crystal's structure and ground state.", "The magnetic order is undecided, since the lowest states are too close to rank with confidence.", "The gap depends on the order: in r²SCAN+U and on the same k-points, another state, with opposed spins and no net moment, has a gap of 0.40 eV.", "The crystal comes out as a metal with its U, which suits insulators: a U favours moments, and an order of charges or orbitals that would open a gap can be missed."]}, "run_times": {"this_property": ["HSE06 single point with band energies, 2 runs (12 atoms, 5×5×5 k-mesh, spin-polarised): 49 s (bands at 5 k-points) and 60 s (bands at 4 k-points) on 16 vCPUs (AMD EPYC)."]}}